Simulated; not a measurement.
{"formula": "Ca2RhZrO6", "space_group": "P2_1/c", "property": "refractive index and optical absorption", "method": {"name": "r²SCAN by independent particles, moved to HSE06's gap, without excitons, local fields, phonons or spin–orbit coupling", "program": "dft"}, "notes": ["Coordinates of k are in the reciprocal axes of the conventional cell.", "The remaining notes are on the crystal's structure and ground state.", "r²SCAN can choose the wrong magnetic order, or give one to a crystal that really has none."], "caution": "Some of these results are doubtful; see the notes after them.", "values": {"refractive_index_at_589_nm": null, "onset_of_direct_absorption_at_1_per_μm_eV": null}, "structure": {"cell": {"a": 5.493, "b": 5.648, "c": 9.513, "beta": 124.97}, "sites": [["Ca", "4e", 0.2333, 0.0525, 0.7493], ["Rh", "2a", 0, 0, 0], ["Zr", "2d", 0.5, 0, 0.5], ["O", "4e", 0.1444, 0.211, 0.4496], ["O", "4e", 0.2415, 0.7037, 0.4475], ["O", "4e", 0.3389, 0.0298, 0.2427]], "relaxed_in": "r²SCAN", "starting_structure": "a calculated one from the Alexandria database"}, "ground_state": {"method": "r²SCAN", "program": "dft", "energy_above_hull_meV_per_atom": 34, "magnetic_order": "ferromagnetic"}, "notes_on_the_results": {"notes": ["The unshifted direct gap is under 0.15 eV. The dipoles grow as one over that gap, and a shift doesn't shrink them, so the absorption near the edge can be far too high. So none of the figures in these notes is given as a value.", "Optical spectrum by independent particles, in the DFT code with r²SCAN, without excitons, local fields, phonons or spin–orbit coupling. Every transition is moved up by 1.47 eV, which makes the least direct gap 1.55 eV, as in HSE06. The band gap in HSE06 is 1.42 eV, and without phonons nothing is absorbed between the two.", "The transition across r²SCAN's least direct gap, at the zone-boundary point k = (0.5, 0.5, 0), is weak: its Kane energy 2|p|²/m is 0.04 eV, as a mean over polarisations. Both ends of the gap are degenerate there, and the Kane energy is for one state at one end, summed over those at the other. If their numbers differ, that one state is at the end with fewer. No transition at that point up to 3.0 eV higher has a mean Kane energy of 1 eV. But absorption is strong just above that gap, from transitions at other k-points, so this one doesn't describe the edge, which is given no Kane energy.", "Averaged over polarisations, absorption reaches 1 per μm (10⁴ cm⁻¹) at 1.55 eV, which is 0.14 eV above the band gap of 1.42 eV, and 10 per μm at 1.57 eV. At 589 nm (2.10 eV) it is 67 per μm.", "Up to 9 eV, the mean ε₂ has peaks of 25 at 1.9 eV, 2.5 at 3.8 eV, 6.3 at 6.5 eV and 6.9 at 8.1 eV.", "With the ions held, the mean permittivity is 8.28 in the static limit, for a long-wave index of 2.88 and a birefringence of 0.458. At 589 nm the mean refractive index is 0.96 (1.11 at 23° from c, 1.04 along b and 0.72 at 12° from a), with a birefringence of 0.387. That photon's energy lies above the direct gap, so the index there is the real part of a complex one, and can change fast with the wavelength. The mean index doesn't rise from 656 nm to 486, where it is 3.94 and 1.04, so it has no Abbe number.", "Sunlight (AM1.5G) offers 32.2 mA/cm² above the band gap of 1.42 eV, of which a film 500 nm thick on a mirror, with no reflection at its front, absorbs 23.1 by direct transitions. With only the radiative loss of a perfect absorber with that gap, the film's efficiency would be 23.6%.", "The shift exceeds the gap that it corrects, so the strength of the absorption near the edge is uncertain. In a magnet one shift for all transitions is crude, and those within an ion's own shell, which colour many such crystals, are missing.", "HSE06 can hold up moments and open a false gap in a compound of a 4d or 5d metal that is really a metal, as many ruthenates and molybdates are.", "The remaining notes are on the crystal's structure and ground state.", "Without a U, the gap in r²SCAN of a compound with moments on an open d shell can be several times too narrow.", "The ground state leaves out spin–orbit coupling, which is strong on Rh, and can change or remove the moments, and with them the order and any gap."], "on_the_method": {"known_error": "Our tests don't cover a spectrum that fails its checks."}}, "run_times": {"this_property": ["HSE06 single point with band energies (20 atoms, 36 k-points, bands at 12 k-points, spin-polarised): 1.9 min on 16 vCPUs (AMD EPYC).", "r²SCAN single point with independent-particle optics, 2 runs (20 atoms, 512 k-points, spin-polarised): 2.2 min (1 k-point for the optics, 64 empty bands) and 38 min (95 empty bands) on 16 vCPUs (AMD EPYC).", "Together these used 11 vCPU-hours."]}}